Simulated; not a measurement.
{"formula": "Sr2MgSi2O7", "space_group": "P-42_1m", "property": "relaxed structure and ground state", "method": {"name": "revPBE", "program": "dft", "in_general": "The crystal is relaxed with density functional theory in a plane-wave PAW code, using revPBE, a GGA functional, with spin. DFT starts from a learned potential's guess (PET-MAD or PET-OMat) where that lies near the starting structure, and from the starting structure too where the guess goes far. A few collinear magnetic orders are tried wherever a moment survives, and the relaxation keeps the starting symmetry unless such an order lowers it. All this is at 0 K, for perfectly ordered crystals, without zero-point energy, spin–orbit coupling, a Hubbard U or long-range dispersion forces."}, "values": {"volume_Å3_per_atom": 14.62, "density_g_per_cm3": 3.48, "formation_energy_eV_per_atom": -2.841, "band_gap_eV": 4.57, "least_direct_gap_eV": 4.84, "magnetic_order": "none"}, "structure": {"cell": {"a": 8.155, "c": 5.277}, "sites": [["Sr", "4e", 0.1671, 0.6671, 0.4922], ["Mg", "2a", 0, 0, 0], ["Si", "4e", 0.3615, 0.8615, 0.0572], ["O", "2c", 0, 0.5, 0.8345], ["O", "4e", 0.3596, 0.8596, 0.7496], ["O", "8f", 0.0798, 0.1904, 0.8022]], "relaxed_in": "revPBE", "starting_structure": "a measured one from the Crystallography Open Database", "before_relaxation": {"space_group": "P-42_1m", "cell": {"a": 8.011, "c": 5.164}, "sites": [["Sr", "4e", 0.1659, 0.6659, 0.4926], ["Mg", "2a", 0, 0, 0], ["Si", "4e", 0.3647, 0.8647, 0.0542], ["O", "2c", 0, 0.5, 0.842], ["O", "4e", 0.3616, 0.8616, 0.7494], ["O", "8f", 0.0788, 0.1947, 0.8111]]}}, "measured": ["Measured at 293 K: a = 8.011 Å and c = 5.164 Å (Endo et al., Inorganic Chemistry, 2010; COD 4317123). The relaxed volume is 5.9% larger. In the measured cell, the relaxed fractional coordinates put every atom within 0.06 Å of its measured place."], "notes_on_the_results": {"notes": ["Relaxed Sr₂MgSi₂O₇: space group P-42_1m, 24 atoms in the primitive cell, 14.62 Å³ per atom, 3.48 g/cm³", "Neighbours: Sr has 8 O at 2.59 to 2.84 Å. Mg has 4 O at 1.98 Å [MgO₄ tetrahedron, angles 106 to 116°]. Si has 4 O (1 at 1.62, 2 at 1.65 and 1 at 1.70 Å) [SiO₄ tetrahedron, angles 103 to 116°]. O1 has 2 Si at 1.70 Å (141° apart) and 2 Sr at 2.64 Å. O2 has 1 Si at 1.62 Å and 3 Sr (1 at 2.60 and 2 at 2.82 Å). O3 has 1 Si at 1.65 Å, 1 Mg at 1.98 Å and 2 Sr at 2.59 and 2.84 Å. The shortest Mg–Si distance is 3.17 Å, Si–Si 3.19 Å, Sr–Si 3.21 Å, Sr–Sr 3.85 Å and Sr–Mg 4.00 Å.", "Formation energy: −2.841 eV per atom, from fcc Sr (space group Fm-3m, ferromagnetic in revPBE, unlike the real metal), hcp Mg (space group P6_3/mmc), Si (space group Fd-3m) and O₂ molecules.", "Magnetism: no moments survive from a start with parallel spins.", "Band gap (revPBE): 4.57 eV, indirect, from Z to Γ. The least direct gap is 4.84 eV, at Γ."]}, "run_times": {"this_calculation": ["revPBE single point, 2 runs (24 atoms): 11 s (24 k-points, spin-polarised) and 16 s (175 k-points) on 4 vCPUs (AMD EPYC).", "revPBE relaxation (24 atoms, 24 k-points, 7 steps): 12 s on 4 vCPUs (AMD EPYC).", "revPBE single point with band energies, 2 runs (24 atoms, 24 k-points): 10 s (bands at 6 k-points) and 17 s (bands at 39 k-points) on 4 vCPUs (AMD EPYC).", "Together these used 4.4 vCPU-minutes."]}}